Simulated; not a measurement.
{"formula": "C3S2Cl4", "space_group": "P2_1/c", "property": "refractive index and optical absorption", "method": {"name": "r²SCAN+rVV10 by independent particles, moved to HSE06's gap, without excitons, local fields, phonons or spin–orbit coupling", "program": "dft", "known_error": "In our tests on three crystals of molecules or rare-gas atoms the refractive index was 6 to 9% too high, partly because their relaxed cells are denser than the measured ones."}, "notes": ["Local fields, which are strong in a molecule or a molecular ion, would lower the index most along its bonds, and can halve the birefringence.", "The onsets rest on HSE06's gap, which is too narrow in such crystals, and leave out excitons, which lower a real edge and so take back much of that error, or reverse it. In our two tests, that gap lay 0.3 and 0.4 eV above the measured edge of absorption.", "Coordinates of k are in the reciprocal axes of the conventional cell."], "caution": "The crystal's structure or ground state is in some doubt; see the notes after the results.", "values": {"refractive_index_at_long_wavelengths": 1.99, "electronic_permittivity": 3.97, "refractive_index_at_589_nm": 2.1, "refractive_index_at_589_nm_by_polarisation": {"at 12° from a": 1.65, "along b": 2.28, "at 46° from c": 2.3}, "birefringence_at_long_wavelengths": 0.549, "birefringence_at_589_nm": 0.655, "abbe_number": null, "onset_of_direct_absorption_at_1_per_μm_eV": 2.72, "onset_above_band_gap_eV": 0.04, "onset_of_direct_absorption_at_10_per_μm_eV": 3.22, "direct_absorption_at_589_nm_per_μm": 0, "efficiency_of_an_ideal_solar_cell_0.5_μm_thick_by_direct_absorption_percent": 7.4}, "structure": {"cell": {"a": 6.805, "b": 14.69, "c": 9.426, "beta": 123.91}, "sites": [["C", "4e", 0.0088, 0.1761, 0.2729], ["C", "4e", 0.051, 0.084, 0.3125], ["C", "4e", 0.1647, 0.693, 0.3979], ["S", "4e", 0.1073, 0.5073, 0.3478], ["S", "4e", 0.2921, 0.6021, 0.532], ["Cl", "4e", 0.1596, 0.2395, 0.9191], ["Cl", "4e", 0.2527, 0.0412, 0.5078], ["Cl", "4e", 0.2596, 0.7031, 0.9861], ["Cl", "4e", 0.4117, 0.0795, 0.1783]], "relaxed_in": "r²SCAN+rVV10", "starting_structure": "a calculated one from the Materials Cloud three-dimensional crystals database, as copied in the data set Massive Atomic Diversity"}, "ground_state": {"method": "r²SCAN+rVV10", "program": "dft", "energy_above_hull_meV_per_atom": 134, "magnetic_order": "none"}, "notes_on_the_results": {"notes": ["Every transition is moved up by 0.76 eV, which makes the least direct gap 2.69 eV, as in HSE06. That is also its band gap, to within 0.02 eV.", "The transition across r²SCAN+rVV10's least direct gap, at a point near k = (0.02, 0.05, 0.42), is weak: its Kane energy 2|p|²/m is 0.06 eV, as a mean over polarisations. Several states lie at each end, and the Kane energy is summed over those at one end. The first transition at that point whose mean Kane energy is 1 eV or more lies 1.08 eV higher.", "Some polarisation reaches 1 per μm at 2.69 eV, and at 3.04 eV all of them do, a spread of 0.35 eV. The first polarisation lies nearly perpendicular to the bc plane and the last at 17° from a, 57° apart. In between, the strongest absorption falls back to 1.3 per μm, at 2.88 eV.", "Up to 10 eV, the mean ε₂, smoothed by 0.1 eV, has 5 peaks, of which the lowest in energy and the most prominent are 1.2 at 3.2 eV, 5.3 at 4.2 eV, 5.3 at 6.3 eV and 3.9 at 8.3 eV.", "The mean index rises by 0.1088 from 656 to 486 nm, for an Abbe number of 10.1, which doesn't count, since the crystal absorbs at or near those wavelengths.", "Sunlight (AM1.5G) offers 4.2 mA/cm² above the band gap of 2.68 eV, of which a film 500 nm thick on a mirror, with no reflection at its front, absorbs 3.4. With only the radiative loss of a perfect absorber with that gap, a film's efficiency would be 7.4%.", "The remaining notes are on the crystal's structure and ground state.", "In our tests on crystals of molecules, so narrow a gap in r²SCAN+rVV10 was typically 25 to 40% narrower than HSE06's, which may itself be too narrow."]}, "run_times": {"this_property": ["HSE06 single point with band energies (36 atoms, 12 k-points, bands at 9 k-points): 52 s on 32 vCPUs (Intel Xeon).", "r²SCAN+rVV10 single point with independent-particle optics (36 atoms, 20 k-points, 251 bands, k·p interpolation between the k-points): 53 s on 16 vCPUs (Intel Xeon).", "r²SCAN+rVV10 single point with independent-particle optics (36 atoms, 20 k-points, 1 k-point for the optics, 59 empty bands): 47 s on 16 vCPUs (Intel Xeon).", "Together these used 54 vCPU-minutes."]}}